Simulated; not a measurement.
{"formula": "RhAuGe2", "space_group": "R-3m", "property": "Mössbauer parameters", "of": {"nucleus": "197Au"}, "method": {"name": "r²SCAN", "program": "dft", "known_error": "Those of linear gold(I) were 11 to 38% too small, and those of square-planar gold(III) up to 1.9 mm/s off, most of all where the measured one is near zero."}, "notes": ["Spin–orbit coupling is left out, which can move the gradients at and beside Au. In our tests it moved some heavy elements' by next to nothing, and Bi's in Bi₂Se₃ by over half."], "values": {"sites": {"Au": {"isomer_shift_mm_per_s": null, "quadrupole_splitting_mm_per_s": -3.21, "Vzz_1e21_V_per_m2": -30.3, "asymmetry": 0, "Vzz_axis": "along c (towards a neighbouring Ge)"}}}, "structure": {"cell": {"a": 3.057, "c": 25.646}, "sites": [["Rh", "3a", 0, 0, 0], ["Au", "3b", 0, 0, 0.5], ["Ge", "6c", 0, 0, 0.4036]], "relaxed_in": "r²SCAN", "starting_structure": "a calculated one from the Alexandria database"}, "ground_state": {"method": "r²SCAN", "program": "dft", "energy_above_hull_meV_per_atom": 141, "magnetic_order": "none"}, "notes_on_the_results": {"notes": ["The parameters are for atoms at rest. Velocities are for the γ ray of 77.3 keV. The splitting has the sign of eQVzz, for the ground level's tabulated quadrupole moment Q of +547 mb (Stone, IAEA, INDC(NDS)-0833, 2021).", "At Au the isomer shift comes out as +1.89 mm/s.", "By Löwdin's projections in the DFT code, Au's d orbitals hold 9.65 electrons, and dxy + dx²−y² − (dxz + dyz)/2 − dz² is +0.19, with z along the axis of Vzz. These counts move charge from anions to cations, so they compare only between sites with like neighbours, and to about 0.03 electron. A positive imbalance makes Vzz more positive, but uneven p orbitals, which aren't counted, often outweigh it.", "The isomer shift is against a source in Pt, from the density at the nucleus by a straight line that is fitted to the measured shifts of 12 sites. It misses those by nearly a fifth of their range, so the shift isn't given as a value."]}, "run_times": {"this_property": ["r²SCAN single point with electric field gradients (4 atoms, 16,000 k-points): 85 s on 4 vCPUs (Intel Xeon).", "r²SCAN single point with electric field gradients on a coarser k-mesh as a check (4 atoms, 6,272 k-points): 86 s on 4 vCPUs (Intel Xeon).", "r²SCAN single point (4 atoms, 3,456 k-points): 45 s on 4 vCPUs (Intel Xeon).", "Together these used 14 vCPU-minutes."]}}